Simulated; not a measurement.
{"fragment": "CH", "formula": "CH", "face": "hexagonal MoSi₂(10-11)", "about": "Part of a network of reactions for the thermal atomic layer deposition of MoSi2 on itself. The slab was cut from the crystal at rev-vdW-DF2's lattice (a = 4.612, c = 6.600 Å), and is 6.8 Å thick, with its lowest 45% of atoms held and Si outermost. In rev-vdW-DF2 it had the lowest surface energy, by only 0.7%, of 24 endings of 6 low-index faces that aren't polar, each in its smallest cell, at chemical potentials midway between those of the film's equilibria with its two neighbouring solids. In rev-vdW-DF2's tests of this slab with Cl, CO and an adatom, a finer k-mesh than the energies' moved an energy of adsorption by up to 0.02 eV (1.5%), a wider cell (where the site was the same) by 0.02 eV (1.3%), and more held layers by 0.03 eV (2.0%), where the percentages are of those energies' mean size. The solid MoSi2 of a cycle's reactions is the usual form, against which this one's static energy is +0.028 eV an atom in rev-vdW-DF2. The film is taken to be this form of the crystal, though it may grow in another, or be amorphous.", "method": "Plane-wave PAW DFT. rev-vdW-DF2 made the structures and vibrations, from starts that learned potentials proposed, and r²SCAN+rVV10, optB88-vdW and RPBE are single points on those structures. optB88-vdW is close kin to rev-vdW-DF2, so their agreement shows little, and RPBE has no dispersion, so it binds large fragments too weakly. A star marks what is adsorbed. Each fragment is alone in its cell on a clean face, where a film that grows is crowded and rough. Energies are electronic, with no zero-point energy unless they say so. The slab is Mo18Si42, with its lowest 27 atoms held, in a cell of 1.07 nm² by 22.5 Å, with a dipole correction. Its k-mesh is 2×2 shifted for structures and 3×3 for energies, which are extrapolated from a Gaussian smearing of 0.2 eV. Each energy had a search for lower electronic states. rev-vdW-DF2's also tested for a magnet, and the other methods have spin only where it found one. Free molecules and solids were relaxed in rev-vdW-DF2 too, in cells and meshes of their own, and each method has one cutoff for them and the slab. Atoms count as bonded within 1.22 times the sum of their covalent radii plus 0.1 Å, and hollows of different stacking aren't told apart. Wavenumbers are with the slab held still, so by the reduced mass the stretch of a bond to one of its atoms is too low, by up to about half where that atom is much the lighter.", "search": "The learned potential PET-MAD relaxed 32 starts, which were made by docking it at random sites. It then tried 16 changes to the lowest. Another learned potential relaxed 48 more starts. DFT relaxed 3 of the proposed structures.", "known_errors": ["Against 9 binding energies of H, O and small molecules on Ru, Rh and Ir, derived from measurements, the mean absolute error was 0.33 eV (29% of the mean size) in rev-vdW-DF2, 0.49 (43%) in r²SCAN+rVV10, 0.33 (29%) in optB88-vdW and 0.29 (25%) in RPBE. In rev-vdW-DF2, all of them were too strong. RPBE's error is mostly that of NH₃ and two alkanes, which it binds too weakly or not at all. In rev-vdW-DF2, 7 differences between them of over 0.2 eV (0.61 on average) were 25% off, and 100% had the right sign. So rev-vdW-DF2 missed our pass mark (0.2 eV and 25%, with differences under 50% off and 85% right in sign). Trends between faces are barely tested. No measured case had a halogen, a precursor or a large ligand, or was on Mo or a compound.", "A random 75 early fragments were searched again, about three times as hard and from another seed. In rev-vdW-DF2 that found a state over 0.1 eV lower (3% of a mean formation energy) in 6 of them, by at most 0.8 eV. The larger ones among them had had about 50 to 65 starts on PET-MAD, where later ones have 112."], "formation_energy_eV": {"reaction": "CH4(g) → CH* + 1.5 H2(g)", "rev-vdW-DF2": 0.97, "r²SCAN+rVV10": 0.98, "optB88-vdW": 1.01, "RPBE": 1.36, "range": "0.39 eV, 36% of their mean size (0.04 eV without RPBE)", "signs": "agree"}, "in_rev-vdW-DF2": {"bonded": "C to 1 Mo and 3 Si", "bonds_to_the_slab_Å": {"C1–Si(s)": [1.92, 1.96, 2.06], "C1–Mo(s)": [2.54]}, "own_bonds_Å": {"C1–H2": 1.1}, "bader_charge_e": -1.75, "bader_charges_e": {"C1": -1.82, "H2": 0.07}, "work_function_eV": {"clean": 5.07, "with_it": 4.93}, "d_band_centre_of_the_bonded_atoms_when_clean_eV": -0.28, "largest_move_of_a_slab_atom_Å": 0.17, "wavenumbers_cm-1": "308 482 557 827 877 3032", "poses_and_their_eV_above_it_on_the_structures_mesh": [["C to 1 Mo and 3 Si", 0.0], ["C to 1 Mo and 2 Si", 0.12], ["C to 1 Mo and 2 Si", 0.37]], "structure_Å": "C1 0.00 0.00 0.18; H2 0.29 0.31 1.19; Mo(s) 0.47 1.65 -1.69; Si(s) 1.35 -0.69 -1.06; Si(s) -1.72 0.36 -0.59; Si(s) -0.67 -1.94 0.01"}, "run_times": ["a search for a fragment's poses with the learned potential PET-MAD (62 atoms): 55 s on 16 vCPUs (AMD EPYC).", "relaxations with a learned potential, and not DFT (62 atoms): 4 s on one shared H100.", "rev-vdW-DF2 relaxation of a slab, 4 runs (60 to 62 atoms): 35 to 78 s each on 16 vCPUs (AMD EPYC, Intel Xeon).", "rev-vdW-DF2 single point on a slab, with a search for lower electronic states, 3 runs (60 to 62 atoms): 17 to 264 s each on 16 vCPUs (AMD EPYC, Intel Xeon).", "r²SCAN+rVV10 single point on a slab, with a search for lower electronic states, 2 runs (60 to 62 atoms): 61 to 136 s each on 16 vCPUs (AMD EPYC, Intel Xeon).", "optB88-vdW single point on a slab, with a search for lower electronic states, 2 runs (60 to 62 atoms): 44 to 101 s each on 16 vCPUs (Intel Xeon).", "RPBE single point on a slab, with a search for lower electronic states, 2 runs (60 to 62 atoms): 17 to 34 s each on 16 vCPUs (AMD EPYC, Intel Xeon).", "rev-vdW-DF2 force constants of an adsorbate by finite differences in the DFT code (62 atoms): 243 s on 16 vCPUs (Intel Xeon)."]}